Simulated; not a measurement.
{"formula": "Cu2SnGeAs4", "space_group": "I-4", "property": "electric field gradients and quadrupole couplings", "method": {"name": "r²SCAN", "program": "dft", "known_error": "In our tests on 74 crystals, 83 quadrupole couplings of various elements lay typically 10% from the measured ones, and within 25% four times in five, though small ones can be far off."}, "notes": ["The gradients are for atoms at rest. Vzz is the tensor's principal value of largest size. A coupling is the size of eQVzz/h, for the isotope's tabulated quadrupole moment Q (Stone, IAEA, INDC(NDS)-0833, 2021). A site's number counts its element's sites in the structure's order.", "Spin–orbit coupling is left out, which can move the gradients at and beside Sn. In our tests it moved some heavy elements' by next to nothing, and Bi's in Bi₂Se₃ by over half."], "caution": "Some of these results are doubtful; see the notes after them.", "values": {"sites": {"Cu1": {"Vzz_1e21_V_per_m2": -0.07, "asymmetry": 0.0, "Vzz_axis": "along c", "isotope": "63Cu", "quadrupole_coupling_size_MHz": 0.387, "highest_NQR_line_MHz": 0.194}, "Cu2": {"Vzz_1e21_V_per_m2": 0.74, "asymmetry": 0.0, "Vzz_axis": "along c", "isotope": "63Cu", "quadrupole_coupling_size_MHz": 3.94, "highest_NQR_line_MHz": 1.97}, "Sn": {"Vzz_1e21_V_per_m2": -0.66, "asymmetry": 0.0}, "Ge": {"Vzz_1e21_V_per_m2": 0.64, "asymmetry": 0.0, "isotope": "73Ge", "quadrupole_coupling_size_MHz": 3.03, "highest_NQR_line_MHz": 0.505}, "As": {"Vzz_1e21_V_per_m2": -13.1, "asymmetry": 0.72, "isotope": "75As", "quadrupole_coupling_size_MHz": 98.2, "highest_NQR_line_MHz": 53.2}}}, "structure": {"cell": {"a": 5.664, "c": 11.226}, "sites": [["Cu", "2a", 0, 0, 0], ["Cu", "2c", 0, 0.5, 0.25], ["Sn", "2b", 0, 0, 0.5], ["Ge", "2d", 0, 0.5, 0.75], ["As", "8g", 0.2208, 0.2349, 0.132]], "relaxed_in": "r²SCAN", "starting_structure": "a calculated one from the Open Quantum Materials Database"}, "ground_state": {"method": "r²SCAN", "program": "dft", "energy_above_hull_meV_per_atom": 40, "magnetic_order": "none"}, "notes_on_the_results": {"notes": ["By Löwdin's projections, Cu1's d orbitals hold 9.66 electrons, and dxy + dx²−y² − (dxz + dyz)/2 − dz² is +0.04, with z along the axis of Vzz; Cu2's d orbitals hold 9.67 electrons, and dxy + dx²−y² − (dxz + dyz)/2 − dz² is −0.04, with z along the axis of Vzz. These counts move charge from anions to cations, so they compare only between sites with like neighbours, and to about 0.03 electron. A positive imbalance makes Vzz more positive, but uneven p orbitals, which aren't counted, often outweigh it.", "At Sn, Ge and As, a coarser mesh of k-points may change the gradient by up to a quarter, or by 0.04 × 10²¹ V/m² where it is small."]}, "run_times": {"this_property": ["r²SCAN single point with electric field gradients, 2 runs (8 atoms): 18 s (1,024 k-points) and 49 s (2,304 k-points) on 16 vCPUs (AMD EPYC).", "r²SCAN single point (8 atoms, 576 k-points): 38 s on 4 vCPUs (AMD EPYC).", "Together these used 20 vCPU-minutes."]}}